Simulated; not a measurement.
{"formula": "Sr2LaPt4Sn3", "space_group": "P-4m2", "property": "orbital make-up of the electronic states", "method": {"name": "r²SCAN, with Löwdin's projections of the states", "program": "our DFT code", "known_error": "In our tests on 61 crystals, our DFT code and VASP agreed within 0.05 eV on a centre and 1 point on a share nine times in ten, but another choice of orbitals often changes a share by 10 to 60% of itself, and typically moves a centre by 0.1 eV, or by 0.3 for an early metal's d and 0.7 for a metal's p."}, "notes": ["Our DFT code projects the states on free atoms' orbitals, made orthogonal by Löwdin's method, and our own script averages over energy, so counts and shares are approximate.", "A shell's centre is the mean energy of the middle 80% of its filled states, over all its element's atoms, and its marks are the means around their 10% and 90% points. Its count includes its share of the bonds, so a formally empty shell has one too.", "Energies are from the Fermi level, and states are counted down to −12 eV, or −17 for La 5d, Sn 5s and Sn 5p. A shell may have gaps between its marks, so its centre is a mean and needn't be a level. Weight in a distant band can pull a mark far out, and the centre too.", "Densities of states are of both spins, and are converged to about 5%, except beside narrow peaks and in dips. Those at the Fermi level are averaged over about 0.1 eV, so beside a steep edge they take in its tail.", "The rest of the states lies in shells that aren't named, such as most elements' outer s, or in no orbital, as between the atoms. Most metals' empty p shells aren't projected on, so their neighbours' counts and shares take in part of that weight.", "The empty d shell of Sr is projected on for the shares, and not for the counts.", "The d shells of Sr and La are wide enough to take in part of the neighbours' states, so their weight in the filled states and at the Fermi level can be too high.", "The f shell of La is empty in the free atom, so its count is mixed in from other states, and its weight in the filled states and at the Fermi level depends much on the projection.", "These states are calculated without spin–orbit coupling, which would split Pt 5d and Sn 5p."], "structure": {"cell": {"a": 4.752, "c": 10.988}, "sites": [["Sr", "2g", 0, 0.5, 0.2792], ["La", "1a", 0, 0, 0], ["Pt", "1c", 0.5, 0.5, 0.5], ["Pt", "1d", 0, 0, 0.5], ["Pt", "2g", 0, 0.5, 0.8544], ["Sn", "1b", 0.5, 0.5, 0], ["Sn", "2g", 0, 0.5, 0.6158]], "relaxed_in": "r²SCAN", "starting_structure": "a calculated one from the Alexandria database"}, "values": {"filled_shells": {"La 5d": {"electrons_per_atom": 2.3, "centre_eV": -2.91, "lower_mark_eV": -5.8, "upper_mark_eV": -0.4}, "La 4f": {"electrons_per_atom": 0.2, "centre_eV": -2.51, "lower_mark_eV": -4.1, "upper_mark_eV": -0.4}, "Pt 5d": {"electrons_per_atom": 9.1, "centre_eV": -3.35, "lower_mark_eV": -4.6, "upper_mark_eV": -2.0}, "Sn 5s": {"electrons_per_atom": 1.5, "centre_eV": -7.79, "lower_mark_eV": -9.2, "upper_mark_eV": -2.3}, "Sn 5p": {"electrons_per_atom": 3.0, "centre_eV": -3.09, "lower_mark_eV": -5.3, "upper_mark_eV": -0.5}}, "states_at_the_fermi_level_per_eV_per_atom": 0.45, "mean_states_per_eV_per_atom_in_ranges_from_the_fermi_level": {"−1.5 to 0 eV": 0.49, "−0.3 to 0 eV": 0.42, "0 to 0.3 eV": 0.53, "0 to 1.5 eV": 0.47}, "shares_at_the_fermi_level_percent": {"Sn 5p": 30, "Pt 5d": 19, "Sr 4d": 17, "La 5d": 14, "Sn 5s": 3, "La 4f": 1, "the rest": 15}, "states_at_the_fermi_level_per_eV_per_atom_of_its_element": {"Sr 4d": 0.39, "La 5d": 0.64, "La 4f": 0.057, "Pt 5d": 0.21, "Sn 5s": 0.042, "Sn 5p": 0.45}}, "ground_state": {"method": "r²SCAN", "program": "our DFT code", "energy_above_hull_meV_per_atom": 75, "magnetic_order": "none"}, "notes_on_the_results": {"notes": ["Within 1.5 eV of the Fermi level the density of states, per eV and atom and averaged over about 0.1 eV, is highest (0.64) at +0.70 eV. It stays above half of that from −1.33 to +1.03 eV. Within 1.5 eV of the Fermi level it is lowest (0.19) at −1.45 eV."]}, "run_times": {"this_property": ["Our DFT code, r²SCAN single point with density of states, 2 runs (10 atoms, 256 k-points, 1,176-point k-mesh for the density of states): 41 to 45 s each on 16 vCPUs (AMD EPYC).", "Of these, the runs added for the analysis of the shells (methods run: r²SCAN) used 12 vCPU-minutes.", "Of these, the runs added for the analysis of the Fermi level (methods run: r²SCAN) used 11 vCPU-minutes.", "A calculation may also rest on runs that weren't added for it."]}}